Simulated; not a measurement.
{"formula": "MgMnO(PO4)", "space_group": "Cc", "property": "band gap and magnetic moments under pressure", "method": {"name": "r²SCAN+U (U = 1.7 eV on Mn), from cells of slightly less and more volume with the shape and atoms relaxed, at 0 K", "program": "dft", "known_error": "In our tests of r²SCAN on nine mostly stiff crystals without moments, the gap's dE/d ln V was on average 1.0 eV from the measured one and its dE/dP 7 meV per GPa, though a soft crystal's error per GPa can be many times that, and those tests say nothing of a magnet's slopes."}, "notes": ["The remaining notes are on the crystal's structure and ground state.", "In our tests on oxides, the gap in r²SCAN with a U missed measured ones by 0.5 eV on average, and was about as often too wide as too narrow.", "r²SCAN+U can choose the wrong magnetic order, or give one to a crystal that really has none."], "values": {"gap_slope_with_pressure_meV_per_GPa": 31.2, "gap_slope_with_log_volume_eV": -3.61, "least_direct_gap_slope_with_log_volume_eV": -3.65, "log_moment_slope_with_log_volume": 0.19, "hydrostatic_bulk_modulus_GPa": 116}, "structure": {"cell": {"a": 6.769, "b": 8.294, "c": 6.79, "beta": 113.69}, "sites": [["Mg", "4a", 0, 0.1823, 0], ["Mn", "4a", 0.0647, 0.4911, 0.7987], ["P", "4a", 0.0826, 0.1451, 0.5565], ["O", "4a", 0.0214, 0.2373, 0.7187], ["O", "4a", 0.0715, 0.4114, 0.0563], ["O", "4a", 0.1754, 0.2641, 0.4417], ["O", "4a", 0.2388, 0.0045, 0.668], ["O", "4a", 0.3898, 0.4501, 0.8932]], "relaxed_in": "r²SCAN+U (U = 1.7 eV on Mn)", "starting_structure": "a calculated one from the Materials Project"}, "ground_state": {"method": "r²SCAN+U", "program": "dft", "energy_above_hull_meV_per_atom": 46, "band_gap_eV": 1.48, "magnetic_order": "antiferromagnetic"}, "notes_on_the_results": {"notes": ["With 2% less and more volume (steps of 0.02 in ln V), and the shape and atoms relaxed, in the same magnetic order, the pressure changes by +2.39 and −2.24 GPa, which is a bulk modulus of 116 GPa. Each 1% of volume changes a by 0.46%, b by 0.26% and c by 0.38%, and the angles too.", "The r²SCAN+U gap changes by +71 meV when squeezed and by −73 meV when stretched, so dE/d ln V is −3.61 eV and dE/dP is 31.2 meV per GPa.", "The least direct gap changes by +72 meV when squeezed and by −74 meV when stretched, so its dE/d ln V is −3.65 eV and its dE/dP is 31.5 meV per GPa.", "The integral of the spin density's size, which is 0.52 μB per atom, changes by −0.37% when squeezed and by +0.39% when stretched, so d ln m/d ln V is 0.19."]}, "run_times": {"this_property": ["r²SCAN+U relaxation in a fixed cell, 9 runs (32 atoms, 120 k-points, spin-polarised): from 89 s (3 steps) to 2.7 min (6 steps) on 16 vCPUs (AMD EPYC), summing to 20 min.", "r²SCAN+U single point with band energies, 3 runs (32 atoms, 120 k-points, bands at 55 k-points, spin-polarised): 35 to 64 s each on 16 vCPUs (AMD EPYC), summing to 2.5 min.", "Together these used 5.9 vCPU-hours."]}}